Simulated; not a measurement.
{"formula": "Ba3Si23", "space_group": "Pm-3n", "property": "plasma frequency and Fermi velocity", "method": {"name": "r²SCAN", "program": "The DFT code and BoltzTraP2 26.3.1", "known_error": "In our tests on 28 metals, its plasma frequencies missed the measured ones by 13% in the median and were mostly too high, most of all in the magnets Fe and FeSn, at 1.7 and 2.6 times the measured."}, "notes": ["BoltzTraP2 interpolated the bands from 168 irreducible k-points. The sums over the Fermi surface are at 300 K, without spin–orbit coupling. The plasma frequency is Drude's, unscreened. All electrons are taken to have one mean free path λ, which isn't calculated. Correlations that make electrons heavier are left out."], "values": {"plasma_frequency_eV": 1.5, "rms_fermi_velocity_1e5_m_per_s": 1.98, "resistivity_times_mean_free_path_1e-16_ohm_m2": 47.3}, "structure": {"cell": {"a": 10.268}, "sites": [["Ba", "6c", 0.25, 0, 0.5], ["Si", "6d", 0.25, 0.5, 0], ["Si", "16i", 0.1842, 0.1842, 0.1842], ["Si", "24k", 0, 0.1206, 0.304]], "relaxed_in": "r²SCAN", "starting_structure": "a calculated one from the Alexandria database"}, "ground_state": {"method": "r²SCAN", "program": "dft", "energy_above_hull_meV_per_atom": 54, "magnetic_order": "none"}, "notes_on_the_results": {"notes": ["On their own k-mesh, these sums have 0.46 states per eV and atom at the Fermi level."]}, "run_times": {"this_property": ["r²SCAN single point with band energies, 12 runs (52 atoms, 54 k-points): from 16 s (bands at 19 k-points) to 4.1 min (bands at 320 k-points) on 16 vCPUs, summing to 19 min.", "BoltzTraP2, band interpolation and Boltzmann transport, 5 runs (52 atoms, 15 bands): from 2 s (10 irreducible k-points) to 4 s (168 irreducible k-points) on 4 vCPUs (AMD EPYC), summing to 13 s.", "Together these used 5.0 vCPU-hours."]}}